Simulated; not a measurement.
{"formula": "Mg2Zn2Al3", "space_group": "C2/m", "property": "optical response and colour of a metal", "method": {"name": "r²SCAN", "program": "dft", "known_error": "In our tests on 21 metals, its reflectance near 633 nm missed the measured one by 4 percentage points in the median, but by 19 to 28 in copper, TiN and AuAl₂, and in an earlier test by 38 in VN."}, "notes": ["The spectrum is that of independent particles, without local fields or spin–orbit coupling. The free electrons' damping isn't calculated, but taken as 0.1 eV. The transitions between bands are smeared by 0.1 eV, and their lifetimes, which would smooth peaks and dips, are left out.", "A reflectance is a flat surface's at normal incidence, and the colour is that of its mirror reflection in daylight. They and ε are means over polarisations. The film is free-standing and has that mean ε, and the sunlight is AM1.5G. The sphere is far smaller than the wavelength, and a value for a range is a mean over photon energy. The dip is the lowest clear local minimum from 390 to 750 nm, and its place is only rough.", "The lowest plasmon is taken as the first energy at which ε₁ rises through zero with an ε₂ under 2, or under 5 if that zero is sharp. The strongest peak of energy loss can lie far higher. Over 8 eV ε₁ often grazes zero, so the plasmon can be many eV wide, and another zero could have counted. Its energy hasn't been tested against measurement."], "values": {"unscreened_plasma_energy_of_free_electrons_eV": 7.76, "least_unscreened_plasma_energy_over_polarisations_eV": 6.28, "polarisation_of_plasmon_and_onset": "in the direction in which the crystal conducts best", "lowest_plasmon_eV": 13.41, "interband_onset_eV": null, "reflectance_percent": {"450 nm": 82, "550 nm": 81, "633 nm": 77, "650 nm": 76}, "permittivity_at_633_nm": {"ε1": -24, "ε2": 34}, "dip_in_reflectance": {"wavelength_nm": 680, "reflectance_percent": 75}, "interband_ε2": {"0.5 eV": 104, "0.75 eV": 82, "1 eV": 52, "1.25 eV": 41, "1.5 eV": 34, "2 eV": 32, "3 eV": 10, "5 eV": 1.9}, "plasmonic_quality_−ε1/ε2_at_633_nm": 0.72, "colour_CIELAB": {"L*": 92, "a*": -1, "b*": -1, "C*": 2}, "sunlight_absorbed_by_an_opaque_piece_percent": 19, "daylight_through_a_10_nm_film_percent": 11, "width_of_hyperbolic_range_eV": 0.0, "absorption_of_a_small_sphere_in_water_um2_per_um3": {"400 to 700 nm": 6.0, "700 to 1350 nm": 2.2}, "mean_interband_ε2_from_800_to_2500_nm": 59}, "structure": {"cell": {"a": 9.386, "b": 4.01, "c": 6.646, "beta": 97.97}, "sites": [["Mg", "4i", 0.376, 0, 0.654], ["Zn", "4i", 0.0885, 0, 0.6524], ["Al", "2a", 0, 0, 0], ["Al", "4i", 0.3106, 0, 0.1258]], "relaxed_in": "r²SCAN", "starting_structure": "a calculated one from the Alexandria database"}, "ground_state": {"method": "r²SCAN", "program": "dft", "energy_above_hull_meV_per_atom": 65, "magnetic_order": "none"}, "notes_on_the_results": {"notes": ["The free electrons' plasma energy is 7.76 eV (8.5 along b, 8.4 at 46° from c and 6.3 at 38° from a). The plasmon is given for light polarised in the direction in which the crystal conducts best. With the transitions between bands, the lowest plasmon lies at 13.41 eV, where that polarisation's ε₁ rises through zero and ε₂, with the free electrons' part, is 0.22.", "For light polarised in the direction in which the crystal conducts best, the ε₂ of the transitions between bands is already over 1 at 0.3 eV, the lowest energy that is looked at, so no onset is given. A clear window, in which it stays under 1 just above the plasmon, is looked for only where the plasmon lies under 5 eV.", "At 633 nm, by axis, ε is −40 + 20i at 48° from a, −20 + 44i at 40° from c and −13 + 37i along b. Depending on the polarisation, the reflectance runs from 70 to 87%, a contrast of 17 points.", "The absorption of a small sphere of it in water has no strong, clear peak between 0.5 and 5 eV, but rises to 68 μm² per μm³ by 5 eV. The sphere's plasmon needs ε₁ near −3.5 and a small ε₂.", "From 1.49 eV to 1.56 eV, ε₁ is negative for one polarisation and positive for another. But to count as hyperbolic it has to be larger in size than ε₂ in both, and no such range is 0.05 eV wide. Within that stretch it comes nearest at 1.52 eV, where ε is −54 + 31i at 42° from c and 1.0 + 48i at 35° from a."]}, "run_times": {"this_property": ["r²SCAN single point with independent-particle optics (7 atoms, 576 k-points, 66 bands, k·p interpolation between the k-points): 64 s on 4 vCPUs (AMD EPYC)."]}}